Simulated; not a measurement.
{"formula": "Ni4CuGe", "space_group": "C2/m", "property": "plasma frequency and Fermi velocity", "method": {"name": "r²SCAN", "program": "The DFT code and BoltzTraP2 26.3.1", "known_error": "In our tests on 28 metals, its plasma frequencies missed the measured ones by 13% in the median and were mostly too high, most of all in the magnets Fe and FeSn, at 1.7 and 2.6 times the measured."}, "notes": ["BoltzTraP2 interpolated the bands from 2341 irreducible k-points. The sums over the Fermi surface are at 300 K, without spin–orbit coupling. The plasma frequency is Drude's, unscreened. All electrons are taken to have one mean free path λ, which isn't calculated. Correlations that make electrons heavier are left out."], "structure": {"cell": {"a": 7.855, "b": 3.497, "c": 5.053, "beta": 107.98}, "sites": [["Ni", "4i", 0.3338, 0, 0.1661], ["Ni", "4i", 0.3342, 0, 0.6676], ["Cu", "2a", 0, 0, 0], ["Ge", "2c", 0, 0, 0.5]], "relaxed_in": "r²SCAN", "starting_structure": "a calculated one from the Alexandria database"}, "values": {"plasma_frequency_eV": 4.91, "rms_fermi_velocity_1e5_m_per_s": 3.66, "resistivity_times_mean_free_path_1e-16_ohm_m2": 8.1, "lowest_plasma_frequency_eV": 4.5, "highest_plasma_frequency_eV": 5.29, "resistivity_times_mean_free_path_along_best_axis_1e-16_ohm_m2": 7.33, "resistivity_times_mean_free_path_along_worst_axis_1e-16_ohm_m2": 9.28}, "ground_state": {"method": "r²SCAN", "program": "dft", "energy_above_hull_meV_per_atom": 81, "magnetic_order": "none"}, "notes_on_the_results": {"notes": ["The plasma frequency is 5.29 eV at 5° from a, 4.91 along b and 4.50 at 5° from the normal to the ab plane, with a root mean square of 4.91. On their own k-mesh, these sums have 0.76 states per eV and atom at the Fermi level.", "The resistivity times λ is 7.33 × 10⁻¹⁶ Ω m² at 7° from a, 7.93 along b and 9.28 at 7° from the normal to the ab plane, with a harmonic mean of 8.10."]}, "run_times": {"this_property": ["r²SCAN single point with band energies, 4 runs (6 atoms, 720 k-points): from 15 s (bands at 1,170 k-points) to 29 s (bands at 897 k-points) on 16 vCPUs (Intel Xeon), summing to 83 s.", "r²SCAN single point with band energies, 2 runs (6 atoms, 720 k-points, bands at 320 k-points): 36 to 38 s each on 4 vCPUs (Intel Xeon).", "BoltzTraP2, band interpolation and Boltzmann transport, 3 runs (6 atoms, 7 bands): from 10 s (352 irreducible k-points) to 29 s (2,341 irreducible k-points) on 4 vCPUs (Intel Xeon), summing to 52 s.", "Together these used 31 vCPU-minutes."]}}